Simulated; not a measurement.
{"series": "The ions of WF₆₋ₙClₙ, in the gas", "what_changes": "the number of F ligands that Cl replaces, n", "about": "These values are gathered from the members' own records, and the series may have further members that aren't given here. A pair of members is compared in the methods that have both. The methods disagree on it if two put it in opposite orders, each by more than any stated margin, and it's otherwise too close to tell if one is within that margin. Signs are counted likewise. A percentage is null where the mean size is within the margin. Agreement between methods doesn't show that they're right.", "quantities": [{"quantity": "the vertical ionisation energy, in eV", "methods_and_checks": ["Single points in PySCF, in a triple-zeta basis with diffuse functions (quadruple zeta for CCSD(T)), on ωB97X-D3(BJ) structures, with a shared spin–orbit shift and, unless the value is vertical, zero-point energy. A member may never have been made. The check that follows covers only the members that are marked as within it. On 24 measured vertical ionisation energies of transition metals' compounds (d⁰ and d¹⁰ halides and oxides, metallocenes and two carbonyls), ωB97M-V is off by a mean of 0.22 eV (2.3%), which passes the limit of 5% that was set beforehand, as do its trends."], "members": [{"member": "WF6", "note": "CCSD(T) is unsure, since its triples move it by 0.61 eV for this value. In B2GP-PLYP-D3(BJ), WF6⁺ at the neutral's structure slid away from the electronic state that it started in.", "ωB97M-V": 15.59, "PBE0-D3(BJ)": 15.04, "r²SCAN-D4": 14.36, "B2GP-PLYP-D3(BJ)": 15.84, "CCSD(T)": 15.56}, {"member": "WF5Cl", "ωB97M-V": 12.9, "PBE0-D3(BJ)": 12.83, "r²SCAN-D4": 12.67, "B2GP-PLYP-D3(BJ)": 12.85, "CCSD(T)": 12.92}, {"member": "WF4Cl2", "ωB97M-V": 12.55, "PBE0-D3(BJ)": 12.36, "r²SCAN-D4": 11.99, "B2GP-PLYP-D3(BJ)": 12.46, "CCSD(T)": 12.53}, {"member": "WF3Cl3", "ωB97M-V": 11.82, "PBE0-D3(BJ)": 11.51, "r²SCAN-D4": 11.28, "B2GP-PLYP-D3(BJ)": 11.7, "CCSD(T)": 11.74}, {"member": "WF2Cl4", "ωB97M-V": 11.51, "PBE0-D3(BJ)": 11.07, "r²SCAN-D4": 10.79, "B2GP-PLYP-D3(BJ)": 11.4, "CCSD(T)": 11.34}, {"member": "WFCl5", "ωB97M-V": 11.38, "PBE0-D3(BJ)": 10.93, "r²SCAN-D4": 10.65, "B2GP-PLYP-D3(BJ)": 11.24, "CCSD(T)": 11.19}, {"member": "WCl6", "ωB97M-V": 11.26, "PBE0-D3(BJ)": 10.8, "r²SCAN-D4": 10.53, "B2GP-PLYP-D3(BJ)": 11.09, "CCSD(T)": 11.06}], "agreement": {"margin": 0.05, "all methods": {"on_each_member's_sign": {"agree": 7, "disagree": 0}, "on_each_pair's_order": {"agree": 21, "disagree": 0}}, "PBE0-D3(BJ) against ωB97M-V": {"on_each_member's_sign": {"agree": 7, "disagree": 0}, "on_each_pair's_order": {"agree": 21, "disagree": 0}, "mean_difference": -0.353, "mean_absolute_difference_as_percent_of_the_mean_size": 2.8, "mean_absolute_difference_in_changes_between_members_as_percent_of_their_mean_size": 12.4}, "r²SCAN-D4 against ωB97M-V": {"on_each_member's_sign": {"agree": 7, "disagree": 0}, "on_each_pair's_order": {"agree": 21, "disagree": 0}, "mean_difference": -0.677, "mean_absolute_difference_as_percent_of_the_mean_size": 5.4, "mean_absolute_difference_in_changes_between_members_as_percent_of_their_mean_size": 20.8}, "B2GP-PLYP-D3(BJ) against ωB97M-V": {"on_each_member's_sign": {"agree": 7, "disagree": 0}, "on_each_pair's_order": {"agree": 21, "disagree": 0}, "mean_difference": -0.0614, "mean_absolute_difference_as_percent_of_the_mean_size": 1.1, "mean_absolute_difference_in_changes_between_members_as_percent_of_their_mean_size": 8.6}, "CCSD(T) against ωB97M-V": {"on_each_member's_sign": {"agree": 7, "disagree": 0}, "on_each_pair's_order": {"agree": 21, "disagree": 0}, "mean_difference": -0.0957, "mean_absolute_difference_as_percent_of_the_mean_size": 0.8, "mean_absolute_difference_in_changes_between_members_as_percent_of_their_mean_size": 6.7}}}, {"quantity": "the adiabatic ionisation energy, in eV", "methods_and_checks": ["Single points in PySCF, in a triple-zeta basis with diffuse functions (quadruple zeta for CCSD(T)), on ωB97X-D3(BJ) structures, with a shared spin–orbit shift and, unless the value is vertical, zero-point energy. A member may never have been made. Each ion has the lowest form that any start reached. Other isomers weren't searched for, and may lie lower. The check that follows covers only the members that are marked as within it. On 23 measured adiabatic ionisation energies of transition metals' compounds (small oxides, carbonyls, Cp compounds and three monofluorides), ωB97M-V is off by a mean of 0.22 eV (2.9%), which passes the limit of 5% that was set beforehand, as do its trends."], "members": [{"member": "WF6", "ωB97M-V": 13.79, "PBE0-D3(BJ)": 13.7, "r²SCAN-D4": 13.74, "B2GP-PLYP-D3(BJ)": 13.8, "CCSD(T)": 13.86}, {"member": "WF5Cl", "ωB97M-V": 11.61, "PBE0-D3(BJ)": 11.61, "r²SCAN-D4": 11.62, "B2GP-PLYP-D3(BJ)": 11.6, "CCSD(T)": 11.64}, {"member": "WF4Cl2", "ωB97M-V": 11.18, "PBE0-D3(BJ)": 11.07, "r²SCAN-D4": 11.04, "B2GP-PLYP-D3(BJ)": 11.2, "CCSD(T)": 11.27}, {"member": "WF3Cl3", "ωB97M-V": 10.78, "PBE0-D3(BJ)": 10.68, "r²SCAN-D4": 10.66, "B2GP-PLYP-D3(BJ)": 10.8, "CCSD(T)": 10.85}, {"member": "WF2Cl4", "ωB97M-V": 10.43, "PBE0-D3(BJ)": 10.34, "r²SCAN-D4": 10.32, "B2GP-PLYP-D3(BJ)": 10.43, "CCSD(T)": 10.49}, {"member": "WFCl5", "ωB97M-V": 10.28, "PBE0-D3(BJ)": 10.18, "r²SCAN-D4": 10.18, "B2GP-PLYP-D3(BJ)": 10.26, "CCSD(T)": 10.33}, {"member": "WCl6", "ωB97M-V": 10.16, "PBE0-D3(BJ)": 10.06, "r²SCAN-D4": 10.06, "B2GP-PLYP-D3(BJ)": 10.13, "CCSD(T)": 10.2}], "agreement": {"margin": 0.05, "all methods": {"on_each_member's_sign": {"agree": 7, "disagree": 0}, "on_each_pair's_order": {"agree": 21, "disagree": 0}}, "PBE0-D3(BJ) against ωB97M-V": {"on_each_member's_sign": {"agree": 7, "disagree": 0}, "on_each_pair's_order": {"agree": 21, "disagree": 0}, "mean_difference": -0.0843, "mean_absolute_difference_as_percent_of_the_mean_size": 0.8, "mean_absolute_difference_in_changes_between_members_as_percent_of_their_mean_size": 2.5}, "r²SCAN-D4 against ωB97M-V": {"on_each_member's_sign": {"agree": 7, "disagree": 0}, "on_each_pair's_order": {"agree": 21, "disagree": 0}, "mean_difference": -0.0871, "mean_absolute_difference_as_percent_of_the_mean_size": 0.8, "mean_absolute_difference_in_changes_between_members_as_percent_of_their_mean_size": 4.2}, "B2GP-PLYP-D3(BJ) against ωB97M-V": {"on_each_member's_sign": {"agree": 7, "disagree": 0}, "on_each_pair's_order": {"agree": 21, "disagree": 0}, "mean_difference": -0.00143, "mean_absolute_difference_as_percent_of_the_mean_size": 0.1, "mean_absolute_difference_in_changes_between_members_as_percent_of_their_mean_size": 1.7}, "CCSD(T) against ωB97M-V": {"on_each_member's_sign": {"agree": 7, "disagree": 0}, "on_each_pair's_order": {"agree": 21, "disagree": 0}, "mean_difference": 0.0586, "mean_absolute_difference_as_percent_of_the_mean_size": 0.5, "mean_absolute_difference_in_changes_between_members_as_percent_of_their_mean_size": 1.8}}}, {"quantity": "the adiabatic electron affinity, in eV", "methods_and_checks": ["Single points in PySCF, in a triple-zeta basis with diffuse functions (quadruple zeta for CCSD(T)), on ωB97X-D3(BJ) structures, with a shared spin–orbit shift and, unless the value is vertical, zero-point energy. A member may never have been made. Each ion has the lowest form that any start reached. Other isomers weren't searched for, and may lie lower. The check that follows covers only the members that are marked as within it. On 36 measured adiabatic electron affinities of transition metals' compounds (mostly oxides and carbonyls, with only two halides), ωB97M-V is off by a mean of 0.20 eV (9.8%), which passes the limit of 12% that was set beforehand, as do its trends."], "members": [{"member": "WF6", "ωB97M-V": 3.2, "PBE0-D3(BJ)": 2.97, "r²SCAN-D4": 2.67, "B2GP-PLYP-D3(BJ)": 3.02, "CCSD(T)": 3.16}, {"member": "WF5Cl", "ωB97M-V": 3.57, "PBE0-D3(BJ)": 3.31, "r²SCAN-D4": 3.02, "B2GP-PLYP-D3(BJ)": 3.34, "CCSD(T)": 3.5}, {"member": "WF4Cl2", "ωB97M-V": 3.85, "PBE0-D3(BJ)": 3.55, "r²SCAN-D4": 3.25, "B2GP-PLYP-D3(BJ)": 3.57, "CCSD(T)": 3.74}, {"member": "WF3Cl3", "ωB97M-V": 4.17, "PBE0-D3(BJ)": 3.83, "r²SCAN-D4": 3.55, "B2GP-PLYP-D3(BJ)": 3.82, "CCSD(T)": 4.03}, {"member": "WF2Cl4", "ωB97M-V": 4.44, "PBE0-D3(BJ)": 4.07, "r²SCAN-D4": 3.81, "B2GP-PLYP-D3(BJ)": 4.04, "CCSD(T)": 4.26}, {"member": "WFCl5", "ωB97M-V": 4.42, "PBE0-D3(BJ)": 4.04, "r²SCAN-D4": 3.8, "B2GP-PLYP-D3(BJ)": 3.97, "CCSD(T)": 4.21}, {"member": "WCl6", "ωB97M-V": 4.44, "PBE0-D3(BJ)": 4.06, "r²SCAN-D4": 3.84, "B2GP-PLYP-D3(BJ)": 3.96, "CCSD(T)": 4.19}], "agreement": {"margin": 0.05, "all methods": {"on_each_member's_sign": {"agree": 7, "disagree": 0}, "on_each_pair's_order": {"agree": 18, "disagree": 0, "too_close_to_tell": 3}}, "PBE0-D3(BJ) against ωB97M-V": {"on_each_member's_sign": {"agree": 7, "disagree": 0}, "on_each_pair's_order": {"agree": 18, "disagree": 0, "too_close_to_tell": 3}, "mean_difference": -0.323, "mean_absolute_difference_as_percent_of_the_mean_size": 8.0, "mean_absolute_difference_in_changes_between_members_as_percent_of_their_mean_size": 12.6}, "r²SCAN-D4 against ωB97M-V": {"on_each_member's_sign": {"agree": 7, "disagree": 0}, "on_each_pair's_order": {"agree": 18, "disagree": 0, "too_close_to_tell": 3}, "mean_difference": -0.593, "mean_absolute_difference_as_percent_of_the_mean_size": 14.8, "mean_absolute_difference_in_changes_between_members_as_percent_of_their_mean_size": 7.6}, "B2GP-PLYP-D3(BJ) against ωB97M-V": {"on_each_member's_sign": {"agree": 7, "disagree": 0}, "on_each_pair's_order": {"agree": 18, "disagree": 0, "too_close_to_tell": 3}, "mean_difference": -0.339, "mean_absolute_difference_as_percent_of_the_mean_size": 8.4, "mean_absolute_difference_in_changes_between_members_as_percent_of_their_mean_size": 24.2}, "CCSD(T) against ωB97M-V": {"on_each_member's_sign": {"agree": 7, "disagree": 0}, "on_each_pair's_order": {"agree": 18, "disagree": 0, "too_close_to_tell": 3}, "mean_difference": -0.143, "mean_absolute_difference_as_percent_of_the_mean_size": 3.6, "mean_absolute_difference_in_changes_between_members_as_percent_of_their_mean_size": 16.3}}}, {"quantity": "the peak of the total cross section for ionisation by electrons, in Å²", "methods_and_checks": ["The binary-encounter-Bethe (BEB) model, on PySCF's Hartree–Fock orbitals with its threshold moved to DFT's ionisation energy, or on G₀W₀'s levels from ωB97X-D3(BJ). Both have core potentials beyond Ne. On 1 measured peak cross section of a transition metal's compound, BEB on Hartree–Fock's levels is off by 0.30 Å² (2.0%), but that is too few to judge."], "members": [{"member": "WF6", "BEB on Hartree–Fock's levels": 8.7, "BEB on G₀W₀'s levels": 10.6}, {"member": "WF5Cl", "BEB on Hartree–Fock's levels": 10.3, "BEB on G₀W₀'s levels": 12.5}, {"member": "WF4Cl2", "BEB on Hartree–Fock's levels": 12.3, "BEB on G₀W₀'s levels": 14.8}, {"member": "WF3Cl3", "BEB on Hartree–Fock's levels": 14.1, "BEB on G₀W₀'s levels": 17.0}, {"member": "WF2Cl4", "BEB on Hartree–Fock's levels": 16.3, "BEB on G₀W₀'s levels": 19.7}, {"member": "WFCl5", "BEB on Hartree–Fock's levels": 18.6, "BEB on G₀W₀'s levels": 22.3}, {"member": "WCl6", "BEB on Hartree–Fock's levels": 21.6, "BEB on G₀W₀'s levels": 25.3}], "agreement": {"BEB on G₀W₀'s levels against BEB on Hartree–Fock's levels": {"on_each_member's_sign": {"agree": 7, "disagree": 0}, "on_each_pair's_order": {"agree": 21, "disagree": 0}, "mean_difference": 2.9, "mean_absolute_difference_as_percent_of_the_mean_size": 19.9, "mean_absolute_difference_in_changes_between_members_as_percent_of_their_mean_size": 15.7}}}, {"quantity": "the mean static electronic polarisability, in Å³", "methods_and_checks": ["ωB97M-V without its VV10 term, in PySCF, with all electrons in x2c-TZVPPall and diffuse functions. The polarisability is the electronic part alone, from the dipole in small static fields. The check that follows covers only the members that are marked as within it. On 16 measured polarisabilities (of hydrides, halides, three metallocenes and OsO4), ωB97M-V is off by a mean of 0.31 Å³ (3.6%), which passes the limit of 6% that was set beforehand, as do its trends."], "members": [{"member": "WF6", "ωB97M-V": 6.86}, {"member": "WF5Cl", "ωB97M-V": 9.16}, {"member": "WF4Cl2", "ωB97M-V": 11.8}, {"member": "WF3Cl3", "ωB97M-V": 14.1}, {"member": "WF2Cl4", "ωB97M-V": 16.7}, {"member": "WFCl5", "ωB97M-V": 18.9}, {"member": "WCl6", "ωB97M-V": 21.4}]}]}